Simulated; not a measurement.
{"formula": "Pt2Al", "space_group": "Pmma", "property": "optical response and colour of a metal", "method": {"name": "r²SCAN", "program": "dft", "known_error": "In our tests on 21 metals, its reflectance near 633 nm missed the measured one by 4 percentage points in the median, but by 19 to 28 in copper, TiN and AuAl₂, and in an earlier test by 38 in VN."}, "notes": ["The spectrum is that of independent particles, without local fields or spin–orbit coupling. The free electrons' damping isn't calculated, but taken as 0.1 eV. The transitions between bands are smeared by 0.1 eV, and their lifetimes, which would smooth peaks and dips, are left out.", "A reflectance is a flat surface's at normal incidence, and the colour is that of its mirror reflection in daylight. They and ε are means over polarisations. The film is free-standing and has that mean ε, and the sunlight is AM1.5G. The sphere is far smaller than the wavelength, and a value for a range is a mean over photon energy.", "The lowest plasmon is taken as the first energy at which ε₁ rises through zero with an ε₂ under 2, or under 5 if that zero is sharp. The strongest peak of energy loss can lie far higher. Over 8 eV ε₁ often grazes zero, so the plasmon can be many eV wide, and another zero could have counted. Its energy hasn't been tested against measurement."], "values": {"unscreened_plasma_energy_of_free_electrons_eV": 1.94, "least_unscreened_plasma_energy_over_polarisations_eV": 1.68, "polarisation_of_plasmon_and_onset": "along b", "lowest_plasmon_eV": 18.93, "interband_onset_eV": null, "reflectance_percent": {"450 nm": 58, "550 nm": 62, "633 nm": 65, "650 nm": 64}, "permittivity_at_633_nm": {"ε1": -2.9, "ε2": 37}, "interband_ε2": {"0.5 eV": 38, "0.75 eV": 30, "1 eV": 35, "1.25 eV": 41, "1.5 eV": 41, "2 eV": 35, "3 eV": 16, "5 eV": 7.3}, "plasmonic_quality_−ε1/ε2_at_633_nm": 0.08, "colour_CIELAB": {"L*": 83, "a*": 1, "b*": 4, "C*": 4}, "sunlight_absorbed_by_an_opaque_piece_percent": 40, "daylight_through_a_10_nm_film_percent": 15, "width_of_hyperbolic_range_eV": 0.0, "absorption_of_a_small_sphere_in_water_um2_per_um3": {"400 to 700 nm": 12, "700 to 1350 nm": 2.6}, "mean_interband_ε2_from_800_to_2500_nm": 37}, "structure": {"cell": {"a": 16.36, "b": 3.924, "c": 5.462}, "sites": [["Pt", "2a", 0, 0, 0], ["Pt", "2f", 0.25, 0.5, 0.2269], ["Pt", "4i", 0.1564, 0, 0.4476], ["Pt", "4i", 0.1676, 0, 0.9437], ["Pt", "4j", 0.0692, 0.5, 0.702], ["Al", "2c", 0, 0, 0.5], ["Al", "2f", 0.25, 0.5, 0.7056], ["Al", "4j", 0.0913, 0.5, 0.1896]], "relaxed_in": "r²SCAN", "starting_structure": "a calculated one from the Materials Project"}, "ground_state": {"method": "r²SCAN", "program": "dft", "energy_above_hull_meV_per_atom": 0, "magnetic_order": "none"}, "notes_on_the_results": {"notes": ["The free electrons' plasma energy is 1.94 eV (2.0 along a, 2.1 along b and 1.7 along c). The plasmon is given for light polarised along b, where the crystal conducts best. That polarisation's ε₁ first rises through zero at 0.29 eV, but with an ε₂ of 60 that is too damped to count as a plasmon. The lowest zero that is sharp, or has little loss, is the plasmon at 18.93 eV.", "Up to 8 eV, the mean ε₂ of the transitions between bands has a local peak of 43 at 1.4 eV. For light polarised along b, the ε₂ of the transitions between bands is already over 1 at 0.3 eV, the lowest energy that is looked at, so no onset is given. A clear window, in which it stays under 1 just above the plasmon, is looked for only where the plasmon lies under 5 eV.", "The absorption of a small sphere of it in water has no strong, clear peak between 0.5 and 5 eV, but rises to 57 μm² per μm³ by 5 eV. The sphere's plasmon needs ε₁ near −3.5 and a small ε₂.", "From 4.42 eV to 4.73 eV, ε₁ is negative for one polarisation and positive for another, and that is the widest of several such stretches. But to count as hyperbolic it has to be larger in size than ε₂ in both, and no such range is 0.05 eV wide. Within that stretch it comes nearest at 4.59 eV, where ε is 0.20 + 7.7i along a, 0.30 + 7.6i along b and −0.32 + 7.5i along c."]}, "run_times": {"this_property": ["r²SCAN single point with independent-particle optics (24 atoms, 168 k-points, 187 empty bands): 2.1 h on 16 vCPUs (AMD EPYC)."]}}